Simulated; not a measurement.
{"formula": "PtO2N2", "space_group": "R-3m", "property": "doping limits", "method": {"name": "r²SCAN+rVV10 supercells of the charged native defects, at one k-point, corrected for their size, and set against HSE06's band edges", "program": "VASP 6.6.1, with our DFT code for the band edges and the permittivity, and pydefect 0.10.1 for the correction", "known_error": "Where two crystals' limits differed by 0.75 eV or more, the one with the lower value had reached the higher measured carrier density in 26 of 26 p-type pairs, mostly against three oxides, and 36 of 47 n-type ones, and in wide gaps the limits can be too hopeful by 0.7 eV or more."}, "notes": ["The limits are from vacancies of Pt, O and N; the vacancy of a whole N₂ group; interstitial Pt, O and N; the antisites Pt on O, Pt on N, O on Pt, O on N, N on Pt and N on O. Net charges are in brackets, with any spin. The elements' usual charges are no guide here, so each is taken with its electrons paired at growing charges of both signs, up to one that is too great for it, and beyond 4 only as far as its ions' full charges lead. Unpaired electrons are tried where one of those states has a level for them. A listed state needn't be the defect's stable one anywhere in the gap, and at a high charge may include carriers that the host traps beside it. A defect that rebuilds its bonds in a way that wasn't calculated may cost less, which would make a limit too hopeful. No group was calculated as an interstitial. The supercell has 65 atoms, and its images lie 10.2 Å apart. There, at one mean-value k-point, away from Γ, VASP relaxed 142 defect structures with PBEsol, and then, with r²SCAN+rVV10, each defect's best at each charge that it held. A relaxation stops, often at its first step in the second functional, once it is predicted to gain under 4 meV more in the first or 8 meV in the second, and that gain is counted. One that runs out of steps may have up to 50 meV left. The size correction (after Kumagai and Oba) uses a static permittivity of 2.6 to 7.6 by axis.", "A limit is the Fermi level at which the first of these native defects costs nothing, and says nothing of whether a dopant dissolves or is shallow.", "The remaining notes are on the crystal's structure and ground state.", "In our tests on compounds of Rh, Ir, Pd, Pt or Au with oxygen or a halogen, the gap in r²SCAN+rVV10 was typically 30 to 50% narrower than HSE06's, which may itself be too wide."], "values": {"host_band_gap_eV": 3.35, "p_type_limit_above_valence_band_eV": null, "n_type_limit_below_conduction_band_eV": null, "growth_for_these_limits": "the one that needs the least gas"}, "structure": {"cell": {"a": 3.134, "c": 23.612}, "sites": [["Pt", "3a", 0, 0, 0], ["O", "6c", 0, 0, 0.2942], ["N", "6c", 0, 0, 0.4768]], "relaxed_in": "r²SCAN+rVV10", "starting_structure": "a calculated one from the Alexandria database"}, "ground_state": {"method": "r²SCAN+rVV10", "program": "our DFT code", "energy_above_hull_meV_per_atom": 73, "magnetic_order": "none"}, "notes_on_the_results": {"notes": ["Aligned by the mean electrostatic potential, HSE06's valence-band top lies 0.92 eV below r²SCAN+rVV10's, and its conduction-band bottom 0.49 eV above r²SCAN+rVV10's, whose gap is 1.94 eV with the supercell's settings. These values leave out spin–orbit coupling, which widens the ground state's gap by 0.02 eV. In compounds of Pt, HSE06's gap may err either way, and the limits with it, which we haven't checked. The chemical potentials are bounded by the crystal's competing phases, calculated in our DFT code with r²SCAN+rVV10 at 0 K, and by N₂ and O₂ at 1000 K and 1 bar, with free energies from CODATA and the NIST-JANAF tables. Any lower form of its own formula is ignored. These energies put the crystal 54 meV per atom above its competing phases of other formulas, so it is taken as level with them, which narrows the chemical potentials' range or fixes them. No growth is in equilibrium with so unstable a crystal. Its own atoms' chemical potentials are on average 0.05 eV higher than those that are used, and one element's may be many times that, which could shift a limit either way.", "p-type limit: not settled, since a calculation gave no energy for O on N (+), which might pin first. The structures that did settle put it at −0.73 eV or more, counted from the valence-band top into the gap. Only with the Fermi level at that value would interstitial Pt (2+) cost nothing. This is with chemical potentials, counted from the elements at 0 K, of −0.13 eV for Pt, −0.94 eV for O and 0.00 eV for N, in equilibrium with solid PtO₂ from the Materials Project and solid Pt₃O₄ from the Materials Project. By these energies the crystal can't form from N₂ and O₂ at 1000 K and 1 bar (−1.03 eV for N and −1.10 eV for O), so the growth that needs the least of those gases is taken, whether or not it is the best. For p-type doping it is usually the worst.", "In that growth, with the Fermi level at the valence-band top, the formation energies, in the order in which the donors would pin it, are 1.47 eV for interstitial Pt (2+), 1.18 eV for N on O (+), 1.56 eV for interstitial N (+), 1.70 eV for interstitial Pt (+, spin 1/2), 4.26 eV for Pt on N (+), 4.66 eV for N on Pt (+) and 5.51 eV for the Pt vacancy (+, spin 1/2). Interstitial Pt (2+) has 3 N at 1.94 to 2.12 Å and 1 O at 2.03 Å, and 3 N atoms have moved 0.8 to 1.0 Å off their sites.", "n-type limit: not settled, since the atoms didn't settle around one form of Pt on O (2−), which might pin first. The structures that did settle put it at −0.20 eV or more, counted from the conduction-band bottom into the gap. Only with the Fermi level at that value would the O vacancy (2−, spin 1) cost nothing. This is in the same growth.", "In that growth, with the Fermi level at the conduction-band bottom, the formation energies, in the order in which the acceptors would pin it, are 0.39 eV for the O vacancy (2−, spin 1), 0.35 eV for N on O (−), 0.44 eV for the O vacancy (−, spin 1/2), 1.09 eV for Pt on O (2−), 0.64 eV for Pt on O (−, spin 1/2), 0.76 eV for interstitial N (−), 2.29 eV for the Pt vacancy (3−, spin 1/2), 3.22 eV for the O vacancy (4−), 3.57 eV for the Pt vacancy (4−), 1.84 eV for the Pt vacancy (2−, spin 1), 1.89 eV for the N vacancy (2−, spin 3/2), 3.83 eV for N on Pt (3−, spin 1), 4.09 eV for O on Pt (3−, spin 1/2), 3.31 eV for N on Pt (2−, spin 1/2), 3.69 eV for O on Pt (2−, spin 1), 2.33 eV for the Pt vacancy (−, spin 3/2), 5.11 eV for Pt on N (2−, spin 3/2), 3.82 eV for the N vacancy (−), 3.99 eV for N on Pt (−), 4.23 eV for O on Pt (−, spin 3/2) and 5.22 eV for Pt on N (−). Where a defect costs more at a greater charge, by these energies it never takes that charge with the Fermi level in the gap. For interstitial O (2−), a lower form of Pt on N (−), O on Pt (4−) and N on Pt (5−) there is only a rough estimate from PBEsol, by which each would pin the Fermi level later. Around the O vacancy (2−, spin 1), its 3 nearest Pt (at first 2.03 Å away) move about 0.05 Å inwards.", "The Pt vacancy (2+), the O vacancy (2+), the O vacancy (+), the N vacancy (+), the N₂ vacancy (2+), the N₂ vacancy (+), interstitial Pt (4+), interstitial Pt (3+), interstitial O (2+), interstitial O (+), interstitial N (3+), interstitial N (2+), Pt on O (2+), Pt on O (+), Pt on N (3+), Pt on N (2+), O on Pt (2+), O on Pt (+), O on N (3+), O on N (2+), N on Pt (3+), N on Pt (2+), N on O (3+) and N on O (2+) are left out, since each doesn't hold that charge here, and takes electrons from the valence band or from distant atoms. The O vacancy (3−), the N vacancy (3−), the N₂ vacancy (2−), the N₂ vacancy (−), interstitial Pt (2−), interstitial Pt (4−), interstitial Pt (−), interstitial Pt (3−), interstitial O (4−), interstitial O (3−), interstitial N (3−), interstitial N (2−), Pt on O (4−), Pt on O (3−), Pt on N (3−), O on Pt (6−), O on Pt (5−), O on N (−), N on Pt (7−), N on Pt (6−), N on O (3−) and N on O (2−) are left out, since each doesn't hold that charge here, and gives electrons to the conduction band or to distant atoms. Whether a defect holds a charge was tested only in PBEsol or r²SCAN, so a state that is left out might be held with the Fermi level between r²SCAN's band edge and HSE06's. One of the runs for each of interstitial O (2+) and N on Pt (3−, spin 1) gave no usable energy, so a cheaper form may have been missed. A hole or an electron in a wide orbital that is made of a band's own states is taken to move with that band's edge from r²SCAN to HSE06. The formation energies above include that change, which is 1.84 eV for the Pt vacancy (+, spin 1/2)."]}, "run_times": {"this_property": ["Our DFT code, r²SCAN single point, 2 runs (5 atoms): 5 s (169 k-points) and 7 s (722 k-points) on 4 vCPUs (AMD EPYC).", "Our DFT code, r²SCAN single point with band energies, 4 runs (5 atoms): from 5 s (169 k-points, bands at 15 k-points) to 6 s (169 k-points, bands at 42 k-points) on 4 vCPUs (AMD EPYC), summing to 22 s.", "Our DFT code, HSE06 single point with band energies (5 atoms, 169 k-points, bands at 4 k-points): 29 s on 16 vCPUs (AMD EPYC).", "Our DFT code, r²SCAN DFPT Γ-point phonons, permittivity and Born charges with their ground state (5 atoms, 338 k-points, further k-points of its own for the field's response): 12 s on 16 vCPUs (AMD EPYC).", "pydefect, finite-size charge corrections, 180 runs: 2 to 4 s each on 4 vCPUs, summing to 8.2 min.", "Its runs, timed or not, include those on the perfect crystal, and any on an element, but not those behind its hull of competing phases."]}}